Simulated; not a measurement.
{"formula": "PdF5", "space_group": "C2/c", "property": "dielectric response", "method": {"name": "PBEsol+U (U = 3.5 eV on Pd) perturbation theory, at 0 K, in its magnetic order", "program": "dft", "known_error": "In our tests of PBEsol on magnetic insulators, nearly all with a U, the electronic permittivity was typically 17% above the measured one (17 crystals, whose mean errors ran from 5 to 40%), and the static one typically 15% off, mostly too high, and at worst by about 43% (19, many measured at room temperature), but no tested crystal was made of layers or chains or had a moment on a 4d or 5d metal."}, "notes": ["The remaining notes are on the crystal's structure and ground state.", "Without a U, the gap in r²SCAN+rVV10 of a compound with moments on an open d shell can be several times too narrow.", "r²SCAN+rVV10 can choose the wrong magnetic order, or give one to a crystal that really has none."], "caution": "Some of these results are doubtful; see the notes after them.", "structure": {"cell": {"a": 9.327, "b": 4.782, "c": 7.022, "beta": 112.01}, "sites": [["Pd", "4a", 0, 0, 0], ["F", "4e", 0, 0.1798, 0.25], ["F", "8f", 0.0941, 0.319, 0.9497], ["F", "8f", 0.1934, 0.1514, 0.6448]], "relaxed_in": "r²SCAN+rVV10", "starting_structure": "a calculated one from the Alexandria database"}, "values": {"static_permittivity": null, "electronic_permittivity": null, "ionic_permittivity": null, "refractive_index": null, "principal_refractive_indices": null, "birefringence": null, "reflectance_below_the_gap": null, "electronic_polarisability_Å3_per_formula_unit": null, "static_permittivity_tensor": null, "electronic_permittivity_tensor": null, "born_charges_e": null, "infrared_active_frequencies_cm-1": null, "permittivity_that_each_adds": null, "other_optical_frequencies_cm-1": null, "highest_polar_longitudinal_frequency_cm-1": null}, "ground_state": {"method": "r²SCAN+rVV10", "program": "dft", "energy_above_hull_meV_per_atom": 34, "magnetic_order": "ferromagnetic"}, "notes_on_the_results": {"notes": ["In r²SCAN+rVV10 the gap is under 0.3 eV, so the crystal was relaxed again in PBEsol+U, with a U of 3.5 eV on Pd. These results are for that crystal, and the structure that is given is the one from which it began. The new cell is 18.2% larger, and its gap on the k-mesh is 0.12 eV.", "The numbers that follow are only as calculated, and are too unsure to count as results. In PBEsol+U the least direct gap is only 0.17 eV, under our limit of 0.3 eV, below which the response to a field may not be converged.", "The k-mesh may be coarse for the vibrations. It wasn't refined further, since a small error in their forces would change the static permittivity by under 4%.", "Electronic permittivity ε∞, with the ions held: 8.19 along b, and from 8.52 to 20.76 in the plane of a and c, with a mean of 12.49. Well below the gap and above the vibrations, the mean gives a refractive index of 3.535, and the birefringence is 1.695. The least direct gap is only 0.17 eV in PBEsol+U, whose gaps are usually too narrow, so the electronic permittivity and the figures that grow with it may be too large. In our tests r²SCAN's ε∞ was 7% above measurement in GaAs, but 29% in Cu₂O, whose band edge has d states.", "Born charges in e, as means over directions: Pd +2.88 (principal values +1.96, +2.56 and +4.12), F1 −0.84 (principal values −2.40, −0.07 and −0.06), F2 −0.59 (principal values −1.38, −0.32 and −0.08), F3 −0.43 (principal values −0.95, −0.48 and +0.14).", "Static permittivity, with the ions free and the cell held: 8.58 along b, and from 9.02 to 22.6 in the plane of a and c, with a mean of 13.4. Of the 0.90 that the ions add to the mean permittivity, 0.24 comes from the vibration at 526 cm⁻¹ (kinetic energy 82% F and 18% Pd), 0.17 from that at 622 cm⁻¹ (72% F and 28% Pd) and 0.17 from that at 87 cm⁻¹ (54% Pd and 46% F). The polar vibrations' mean frequency, weighted by what each adds and taken over inverse squares, is 182 cm⁻¹.", "Optical vibrations at Γ, without the longitudinal shift, run from 41 to 643 cm⁻¹, and number 33. The lowest optical vibration's kinetic energy is 100% F, and the highest one's 71% F and 29% Pd. With the field that a long polar wave brings, the highest frequency in any direction is 645 cm⁻¹."]}, "run_times": {"this_property": ["PBEsol+U single point, 13 runs (12 atoms, spin-polarised): from 5 s (30 k-points, light settings) to 20 s (240 k-points) on 4 vCPUs (Intel Xeon), summing to 2.0 min.", "PBEsol+U search for the lowest filling of the orbitals, 2 runs (12 atoms, spin-polarised, light settings): 4 s (16 k-points) and 17 s (18 k-points) on 4 vCPUs (Intel Xeon).", "PBEsol+U relaxation, 3 runs (12 atoms, spin-polarised): from 7 s (120 k-points, 2 steps) to 25 s (288 k-points, 14 steps) on 16 vCPUs, summing to 44 s.", "PBEsol+U single point with band energies, 2 runs (12 atoms, 245 k-points, spin-polarised): 10 s (bands at 62 k-points) and 15 s (bands at 220 k-points) on 16 vCPUs (AMD EPYC).", "PBEsol+U DFPT Γ-point phonons, permittivity and Born charges with their ground state (12 atoms, 245 k-points, further k-points of its own for the field's response, spin-polarised): 1.9 min on 16 vCPUs (AMD EPYC).", "Together these used 59 vCPU-minutes."]}}